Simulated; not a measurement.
{"fragment": "CHCHCHCHCH", "formula": "C5H5", "face": "PtSi(011)", "about": "Part of a network of reactions for the thermal atomic layer deposition of PtSi on itself. The slab was cut from the crystal at rev-vdW-DF2's lattice (a = 5.657, b = 3.626, c = 5.967 Å), and is 8.2 Å thick, with its lowest 50% of atoms held and Si outermost. In rev-vdW-DF2 it had the lowest surface energy of 37 endings of 9 low-index faces that aren't polar, each in its smallest cell, at chemical potentials midway between those of the film's equilibria with its two neighbouring solids. In rev-vdW-DF2's tests of this slab with Cl, CO and an adatom, a finer k-mesh than the energies' moved an energy of adsorption by up to 0.02 eV (1.4%), and more held layers by 0.11 eV (9.7%), where the percentages are of those energies' mean size.", "method": "Plane-wave PAW DFT. rev-vdW-DF2 made the structures and vibrations, from starts that learned potentials proposed, and r²SCAN+rVV10, optB88-vdW and RPBE are single points on those structures. optB88-vdW is close kin to rev-vdW-DF2, so their agreement shows little, and RPBE has no dispersion, so it binds large fragments too weakly. A star marks what is adsorbed. Each fragment is alone in its cell on a clean face, where a film that grows is crowded and rough. Energies are electronic, with no zero-point energy unless they say so. The slab is Pt48Si48, with its lowest 48 atoms held, in a cell of 1.58 nm² by 25 Å, with a dipole correction. Its k-mesh is 2×2 shifted for structures and 2×2 shifted for energies, which are extrapolated from a Gaussian smearing of 0.2 eV. Each energy had a search for lower electronic states. rev-vdW-DF2's also tested for a magnet, and the other methods have spin only where it found one. Free molecules and solids were relaxed in rev-vdW-DF2 too, in cells and meshes of their own, and each method has one cutoff for them and the slab. Atoms count as bonded within 1.22 times the sum of their covalent radii plus 0.1 Å, and hollows of different stacking aren't told apart. Wavenumbers are with the slab held still, so by the reduced mass the stretch of a bond to one of its atoms is too low, by up to about half where that atom is much the lighter.", "search": "The learned potential PET-MAD relaxed 112 starts, which were made by docking it at random sites. It then tried 96 changes to the lowest. Another learned potential relaxed 144 more starts. DFT relaxed 4 of the proposed structures.", "known_errors": ["Against 9 binding energies of H, O and small molecules on Ru, Rh and Ir, derived from measurements, the mean absolute error was 0.33 eV (29% of the mean size) in rev-vdW-DF2, 0.49 (43%) in r²SCAN+rVV10, 0.33 (29%) in optB88-vdW and 0.29 (25%) in RPBE. In rev-vdW-DF2, all of them were too strong. RPBE's error is mostly that of NH₃ and two alkanes, which it binds too weakly or not at all. In rev-vdW-DF2, 7 differences between them of over 0.2 eV (0.61 on average) were 25% off, and 100% had the right sign. So rev-vdW-DF2 missed our pass mark (0.2 eV and 25%, with differences under 50% off and 85% right in sign). Trends between faces are barely tested. No measured case had a halogen, a precursor or a large ligand, or was on Mo or a compound.", "A random 75 early fragments were searched again, about three times as hard and from another seed. In rev-vdW-DF2 that found a state over 0.1 eV lower (3% of a mean formation energy) in 6 of them, by at most 0.8 eV. The larger ones among them had had about 50 to 65 starts on PET-MAD, where later ones have 112."], "first_starts_that_became_something_else_on_PET-MAD": {"(Cp)*": 9, "cyclo[CH(CHCH)CHCH]*": 3, "CHCHCHCCH* + H*": 1}, "formation_energy_eV": {"reaction": "5 CH4(g) → CHCHCHCHCH* + 7.5 H2(g)", "rev-vdW-DF2": 5.09, "r²SCAN+rVV10": 5.51, "optB88-vdW": 4.97, "RPBE": 6.46, "range": "1.49 eV, 27% of their mean size (0.54 eV without RPBE)", "signs": "agree"}, "in_rev-vdW-DF2": {"bonded": "C to 1 Si (×2)", "bonds_to_the_slab_Å": {"C1–Si(s)": [1.85], "C9–Si(s)": [1.84]}, "own_bonds_Å": {"C1–C3": 1.38, "C3–C5": 1.42, "C5–C7": 1.41, "C7–C9": 1.39}, "bader_charge_e": -1.45, "bader_charges_e": {"C1": -0.77, "C3": -0.0, "C5": -0.07, "C7": 0.01, "C9": -0.78}, "work_function_eV": {"clean": 5.07, "with_it": 4.73}, "largest_move_of_a_slab_atom_Å": 0.12, "poses_and_their_eV_above_it_on_the_structures_mesh": [["C to 1 Si (×2)", 0.0], ["C to 1 Si (×3)", 0.01], ["C to 1 Si (×2); C to 1 Pt", 0.02], ["C to 1 Si (×3)", 0.27]], "structure_Å": "C1 0.00 0.00 1.80; H2 0.84 0.23 2.47; C3 -1.20 -0.36 2.38; H4 -1.21 -0.57 3.45; C5 -2.46 -0.43 1.71; H6 -2.55 0.17 0.80; C7 -3.65 -0.97 2.23; H8 -3.57 -1.48 3.20; C9 -4.92 -0.97 1.65; H10 -5.71 -1.45 2.23; Si(s) 0.41 -0.06 0.00; Si(s) -5.47 -0.44 -0.03"}, "run_times": ["a search for a fragment's poses with the learned potential PET-MAD (106 atoms): 715 s on 16 vCPUs (Intel Xeon).", "relaxations with a learned potential, and not DFT (106 atoms): 22 s on one shared H100.", "rev-vdW-DF2 relaxation of a slab, 5 runs (96 to 106 atoms): 43 to 879 s each on 16 vCPUs (AMD EPYC, Intel Xeon).", "rev-vdW-DF2 single point on a slab, with a search for lower electronic states, 4 runs (96 to 106 atoms): 25 to 1,391 s each on 16 vCPUs (AMD EPYC, Intel Xeon).", "r²SCAN+rVV10 single point on a slab, with a search for lower electronic states, 2 runs (96 to 106 atoms): 137 to 219 s each on 16 vCPUs (AMD EPYC, Intel Xeon).", "optB88-vdW single point on a slab, with a search for lower electronic states, 2 runs (96 to 106 atoms): 42 to 197 s each on 16 vCPUs (AMD EPYC, Intel Xeon).", "RPBE single point on a slab, with a search for lower electronic states, 2 runs (96 to 106 atoms): 25 to 109 s each on 16 vCPUs (AMD EPYC, Intel Xeon).", "rev-vdW-DF2 force constants of an adsorbate by finite differences in the DFT code, 2 runs (106 atoms): 756 to 1,261 s each on 16 vCPUs (AMD EPYC, Intel Xeon)."]}